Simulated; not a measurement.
{"property": "hyperfine couplings of a paramagnetic defect, as ESR and ENDOR would see them", "host": "Hf₀.₅Zr₀.₅O₂ in hafnia's polar orthorhombic form, with Hf and Zr in alternate (001) planes", "formula": "HfZrO4", "defect": "N on a site of O next to Y on a site of Hf", "symbol": "N_O–Y_Hf", "charge": 3, "spin_S": "1/2", "lies_on": "site 2 of O's 4 kinds (2 Hf and 1 Zr at a mean 2.11 Å in the crystal)", "method": "Every coupling is calculated by DFT, and not measured, in the plane-wave PAW program VASP 6.6.1 (a patched build), with the tensors as in Szász, Hornos, Marsman and Gali (Phys. Rev. B 88, 075202). Each is under its method's name: the screened hybrid HSE06; DD-PBE0, an unscreened hybrid with a share of 1/ε∞ = 0.205 of exact exchange (with ε∞ from r²SCAN in our DFT code); the meta-GGA r²SCAN; or the GGA PBEsol. With less exact exchange a trapped carrier tends to spread further. The cell has 144 sites, on r²SCAN's lattice from our DFT code, with the Γ point alone, a cutoff of 400 eV and the PAW files Hf_sv, N, O, Y_sv and Zr_sv_GW. The starting structure and the spin came from an earlier search over sites, shapes and spins, in r²SCAN and HSE06 in our DFT code. HSE06 relaxed it at that spin, aiming at forces under 0.05 eV/Å. Each method was then made self-consistent at that one structure and spin, from HSE06's orbitals. The contact term includes VASP's perturbative term for the core's polarisation at N and O, which VASP finds with a GGA's potential in every method. It leaves out the frozen core's polarisation at Hf, Y and Zr. No quadrupole coupling is given for Hf, as the field gradient there depends too much on the PAW file or on spin–orbit coupling. The calculation is scalar-relativistic, with no spin–orbit coupling, and so has no g shift and no orbital term. It has no vibrations either. Nuclear spins, moments and abundances are from EasySpin's table, after Stone (IAEA INDC(NDS)-0658 and 0650).", "lab_check": "For nuclei other than transition-metal guests' own, the method passed its check against 73 measured couplings of 45 centres: HSE06's median error in a coupling's size was 7%, with 65 within 30%. DD-PBE0's was 7%, r²SCAN's 10% and PBEsol's 19%. HSE06's median error in 16 measured quadrupole couplings' sizes was 8%, and 58 of 71 centres had the point group of their source's model. Signs weren't checked, and many of the measured values were read from abstracts or from others' tables. Another 8 measured centres have no finished calculation.", "known_error": "In tests in HSE06 on a few centres, the largest coupling of the atom with the most spin changed by up to 7% in a cell twice as large (5 centres, in SiC, AlN, Si₃N₄ and HfO₂), by up to 3% with a higher cutoff and finer grids (9 centres), and by under 1% when relaxed further (10). In the first two of those tests, weaker couplings changed by up to 11% and 6%. All of those were at the Γ point. For five more centres in smaller cells of InGaZnO₄, In₂O₃ and ZnO, three of them at a mean-value point, the higher cutoff and finer grids changed none by over 4%. In narrower gaps the spin reaches further, and the errors are larger: for Se⁺ in Si, in PBEsol, 512 sites on a mesh changed the nearest Si's coupling by about 20%, and a weaker one by over a factor of two. Each PAW file was tested on a few small radicals or free ions, against all-electron X2C in PySCF in the same functional, with the coupling's operator by our own code. Each isotope below has VASP's error in a for the worst test with s-like spin, and for the worst with pure p or d spin, whose a comes from polarisation alone, where there was such a test. Those errors are percentages of the all-electron HSE06 value, and a positive one lies on the side away from zero. With p or d spin, much of r²SCAN's and PBEsol's difference from HSE06 in a is this error in the core's treatment, so b and the atoms' spins compare the functionals more fairly. The field gradients weren't tested in that way. Quadrupole couplings of B, Zn, Ga, Ge and In may be somewhat off. Searching 61 defects again, with three times the random moves, found a lower state at 7 of their 183 stable charges (4%).", "definitions": "Couplings are for H = S·A·I, with the state's whole spin S, and include the sign of the isotope's magnetic moment. The isotropic part a is the contact term. The axial part b is half of the dipolar principal value of largest size, so an axial tensor has a + 2b along its axis and a − b across it. At g = 2, 28.0 MHz splits a line by 1 mT. Vzz is the electric field gradient's principal value of largest size, and η is |Vxx − Vyy|/|Vzz|. In the methods other than HSE06, b and Vzz are from the principal values whose axes lie nearest to HSE06's. An atom's spin is the net spin, in electrons, of all the space that is nearer to it than to any other atom, so a vacancy's is shared among its neighbours. The parts by angular momentum are those within its PAW sphere, which misses much of a diffuse orbital and can take in some of a neighbour's. Places are in Å from the defect's middle. They and the axes are in the Cartesian frame of the primitive cell below. A small v is a vacancy.", "notes": ["A small a of Zr is rough, and wasn't used in finding the point group. The couplings were calculated with VASP's fine grid doubled. "], "structure_in_HSE06": {"in_words": "One N lies between the sites, with 2 O at 1.33 to 1.35 Å, 2 Zr at 2.26 to 2.74 Å and 1 Y at 2.34 Å. One Y lies on a 7-fold site of Hf, with 7 O at 2.09 to 2.77 Å and 1 N at 2.34 Å. A 3-fold site of O is empty, 1.63 Å from the N and 2.19 Å from the Y. Those two atoms are 2.34 Å apart.", "atoms_as_element_x_y_z_spin": ["N 0.63 0.33 -0.87 0.54", "Y 0.07 -1.08 0.90 0.02", "O 0.79 0.10 -2.17 0.21", "O 1.81 0.22 -0.24 0.13", "O -1.30 -2.12 2.08 0.00", "O 1.46 -2.36 2.02 0.00", "O 0.82 0.12 2.59 0.00", "Zr -0.23 2.09 -2.01 0.02", "O -1.45 -1.96 -0.58 0.00", "Hf -2.63 1.84 0.78 0.00", "O 1.36 -2.33 -0.62 0.00", "O -1.43 2.92 -0.57 0.00", "O -1.73 0.59 2.19 0.00", "O 1.19 2.79 -0.58 0.02", "O -3.23 0.13 -0.10 0.00", "Zr 2.71 -1.10 -1.95 0.00", "O -1.79 0.80 -2.55 0.00"]}, "spin_on_all_atoms_by_element": {"HSE06": {"Hf": 0.01, "N": 0.55, "O": 0.41, "Y": 0.02, "Zr": 0.02}, "DD-PBE0": {"Hf": 0.01, "N": 0.54, "O": 0.42, "Y": 0.02, "Zr": 0.02}, "r²SCAN": {"Hf": 0.01, "N": 0.52, "O": 0.43, "Y": 0.02, "Zr": 0.02}, "PBEsol": {"Hf": 0.01, "N": 0.48, "O": 0.46, "Y": 0.03, "Zr": 0.03}}, "isotopes": {"¹⁴N": {"I": "1", "γ/2π_MHz/T": 3.078, "Q_barn": 0.02044, "natural_abundance_percent": 99.632, "tests_on_radicals": {"with s-like spin": {"all_electron_a_in_HSE06_MHz": 127, "VASP's_error_percent": {"HSE06": 2, "r²SCAN": 13, "PBEsol": 5}}, "with pure p spin": {"all_electron_a_in_HSE06_MHz": 26.2, "VASP's_error_percent": {"HSE06": 6, "r²SCAN": 67, "PBEsol": 22}}, "VASP's_error_in_b_in_HSE06_percent": 3}}, "⁸⁹Y": {"I": "1/2", "γ/2π_MHz/T": -2.095, "natural_abundance_percent": 100.0, "tests_on_radicals": {"with pure d spin": "none", "with s-like spin": {"all_electron_a_in_HSE06_MHz": -782, "VASP's_error_percent": {"HSE06": 3, "r²SCAN": 4, "PBEsol": 3}}, "VASP's_error_in_b_in_HSE06_percent": 8}}, "¹⁷O": {"I": "5/2", "γ/2π_MHz/T": -5.774, "Q_barn": -0.0256, "natural_abundance_percent": 0.038, "tests_on_radicals": {"with s-like spin": {"all_electron_a_in_HSE06_MHz": -275, "VASP's_error_percent": {"HSE06": 3, "r²SCAN": 15, "PBEsol": 6}}, "with pure p spin": {"all_electron_a_in_HSE06_MHz": -58.8, "VASP's_error_percent": {"HSE06": 5, "r²SCAN": 69, "PBEsol": 19}}, "VASP's_error_in_b_in_HSE06_percent": 2}}, "¹⁷⁷Hf": {"I": "7/2", "γ/2π_MHz/T": 1.728, "Q_barn": 3.37, "natural_abundance_percent": 18.6, "tests_on_radicals": {"with pure d spin": "none", "with s-like spin": {"all_electron_a_in_HSE06_MHz": 511, "VASP's_error_percent": {"HSE06": 10, "r²SCAN": 10, "PBEsol": 12}}, "VASP's_error_in_b_in_HSE06_percent": -7}}, "⁹¹Zr": {"I": "5/2", "γ/2π_MHz/T": -3.975, "Q_barn": -0.176, "natural_abundance_percent": 11.22, "tests_on_radicals": {"with pure d spin": {"all_electron_a_in_HSE06_MHz": 241, "VASP's_error_percent": {"HSE06": 16, "r²SCAN": 58}}, "with s-like spin": {"all_electron_a_in_HSE06_MHz": -255, "VASP's_error_percent": {"HSE06": -12, "r²SCAN": -9, "PBEsol": -10}}, "VASP's_error_in_b_in_HSE06_percent": 0}}}, "about_the_shells": "No symmetry was imposed on the runs. The approximate point group has those of the crystal's operations that keep the nearby atoms within 0.07 Å (0.2 Å in a flexible network, if its bonds match), and the main spins and their couplings within 15%, in HSE06 or on a mesh if one was run. Spins and tensors are averaged over it, since the supercell and its k-point often have less symmetry than the defect. Where they split like nuclei by more than that, the group found is too low. A shell is the nuclei of one element that lie about as far from the defect's middle and whose principal values match within about 5% of the largest, by symmetry or by chance. Its values are their mean, and its place, neighbours and axis are those of one of them. Only the defect's own atoms, those with the most spin and the most strongly coupled are given, and none that lies nearly as close to the defect's image in the next cell. The values are for one frozen structure, whose spin can be gathered on fewer atoms than ESR finds. A real centre that hops or tunnels between like distortions shows their average, and one on another of the host's sites may differ.", "approximate_point_group": "C1", "shells": [{"nucleus": "¹⁴N", "count": 1, "role": "the defect's own and the one with the most spin in HSE06", "place_Å": "0.63 0.33 -0.87", "neighbours": "2 O at 1.33 to 1.35 Å, 2 Zr at 2.26 to 2.74 Å and 1 Y at 2.34 Å", "spin_on_each_atom": {"HSE06": 0.545, "DD-PBE0": 0.535, "r²SCAN": 0.524, "PBEsol": 0.476}, "spin_in_its_sphere_in_HSE06": {"s": 0.017, "p": 0.396}, "isotropic_a_MHz": {"HSE06": 30.5, "DD-PBE0": 27.7, "r²SCAN": 41.2, "PBEsol": 16.5}, "core's_part_of_a_in_HSE06_MHz": -33.5, "axial_b_MHz": {"HSE06": 34.1, "DD-PBE0": 33.5, "r²SCAN": 33.6, "PBEsol": 29.0}, "principal_values_in_HSE06_MHz": [98.7, -4.46, -2.85], "axis_of_b_in_HSE06": "0.19 0.96 -0.19", "quadrupole_coupling_eQVzz/h_MHz": {"HSE06": 4.79, "DD-PBE0": 4.81, "r²SCAN": 4.88, "PBEsol": 4.77}, "η_in_HSE06": 0.31}, {"nucleus": "⁸⁹Y", "count": 1, "role": "the defect's own", "place_Å": "0.07 -1.08 0.90", "from_the_nearest_atom_with_the_most_spin_Å": 2.34, "neighbours": "7 O at 2.09 to 2.77 Å and 1 N at 2.34 Å", "spin_on_each_atom": {"HSE06": 0.02, "DD-PBE0": 0.021, "r²SCAN": 0.021, "PBEsol": 0.025}, "spin_in_its_sphere_in_HSE06": {"s": 0.001, "p": 0.013, "d": 0.021, "f": 0.005}, "isotropic_a_MHz": {"HSE06": -3.63, "DD-PBE0": -3.62, "r²SCAN": -4.0, "PBEsol": -2.76}, "axial_b_MHz": {"HSE06": -3.18, "DD-PBE0": -3.19, "r²SCAN": -3.32, "PBEsol": -3.27}, "principal_values_in_HSE06_MHz": [-9.99, -0.52, -0.4], "axis_of_b_in_HSE06": "0.11 -0.45 0.89"}, {"nucleus": "¹⁷O", "count": 1, "place_Å": "0.79 0.10 -2.17", "from_the_nearest_atom_with_the_most_spin_Å": 1.33, "neighbours": "1 N at 1.33 Å, 2 Zr at 2.24 to 2.27 Å and 1 Hf at 2.70 Å", "spin_on_each_atom": {"HSE06": 0.209, "DD-PBE0": 0.21, "r²SCAN": 0.206, "PBEsol": 0.207}, "spin_in_its_sphere_in_HSE06": {"s": 0.004, "p": 0.168}, "isotropic_a_MHz": {"HSE06": -22.9, "DD-PBE0": -20.4, "r²SCAN": -31.7, "PBEsol": -10.4}, "core's_part_of_a_in_HSE06_MHz": 30.6, "axial_b_MHz": {"HSE06": -38.6, "DD-PBE0": -38.4, "r²SCAN": -37.5, "PBEsol": -35.8}, "principal_values_in_HSE06_MHz": [-100, 16.9, 14.7], "axis_of_b_in_HSE06": "0.29 0.95 -0.09", "quadrupole_coupling_eQVzz/h_MHz": {"HSE06": -11.6, "DD-PBE0": -11.5, "r²SCAN": -11.5, "PBEsol": -10.7}, "η_in_HSE06": 0.55}, {"nucleus": "¹⁷O", "count": 1, "place_Å": "1.81 0.22 -0.24", "from_the_nearest_atom_with_the_most_spin_Å": 1.35, "neighbours": "1 N at 1.35 Å, 1 Hf at 2.23 Å, 1 Zr at 2.34 Å and 1 Y at 2.45 Å", "spin_on_each_atom": {"HSE06": 0.128, "DD-PBE0": 0.13, "r²SCAN": 0.13, "PBEsol": 0.136}, "spin_in_its_sphere_in_HSE06": {"s": 0.003, "p": 0.095}, "isotropic_a_MHz": {"HSE06": -17.4, "DD-PBE0": -16.1, "r²SCAN": -23.4, "PBEsol": -10.3}, "core's_part_of_a_in_HSE06_MHz": 17.5, "axial_b_MHz": {"HSE06": -24.0, "DD-PBE0": -24.0, "r²SCAN": -23.9, "PBEsol": -23.3}, "principal_values_in_HSE06_MHz": [-65.4, 7.85, 5.22], "axis_of_b_in_HSE06": "0.34 0.93 -0.13", "quadrupole_coupling_eQVzz/h_MHz": {"HSE06": -12.3, "DD-PBE0": -12.2, "r²SCAN": -12.1, "PBEsol": -11.2}, "η_in_HSE06": 0.19}, {"nucleus": "¹⁷⁷Hf", "count": 1, "place_Å": "2.90 1.89 0.74", "from_the_nearest_atom_with_the_most_spin_Å": 3.19, "neighbours": "7 O at 2.07 to 2.34 Å", "spin_on_each_atom": {"HSE06": 0.008, "DD-PBE0": 0.008, "r²SCAN": 0.008, "PBEsol": 0.009}, "spin_in_its_sphere_in_HSE06": {"s": 0.001, "p": 0.001, "d": 0.004}, "isotropic_a_MHz": {"HSE06": 22.1, "DD-PBE0": 22.5, "r²SCAN": 22.8, "PBEsol": 23.8}, "axial_b_MHz": {"HSE06": 2.76, "DD-PBE0": 2.83, "r²SCAN": 2.82, "PBEsol": 3.19}, "principal_values_in_HSE06_MHz": [27.6, 19.4, 19.2], "axis_of_b_in_HSE06": "0.52 0.63 0.58"}, {"nucleus": "⁹¹Zr", "count": 1, "place_Å": "-0.23 2.09 -2.01", "from_the_nearest_atom_with_the_most_spin_Å": 2.26, "neighbours": "6 O at 1.99 to 2.24 Å and 1 N at 2.26 Å", "spin_on_each_atom": {"HSE06": 0.019, "DD-PBE0": 0.02, "r²SCAN": 0.02, "PBEsol": 0.026}, "spin_in_its_sphere_in_HSE06": {"s": 0.001, "p": 0.002, "d": 0.009, "f": 0.002}, "isotropic_a_MHz": {"HSE06": 12.0, "DD-PBE0": 11.4, "r²SCAN": 9.43, "PBEsol": 9.59}, "axial_b_MHz": {"HSE06": -5.61, "DD-PBE0": -5.63, "r²SCAN": -5.49, "PBEsol": -5.8}, "principal_values_in_HSE06_MHz": [18.5, 16.9, 0.81], "axis_of_b_in_HSE06": "-0.02 -0.38 0.93", "quadrupole_coupling_eQVzz/h_MHz": {"HSE06": 55.6, "DD-PBE0": 55.3, "r²SCAN": 54.4, "PBEsol": 52.7}, "η_in_HSE06": 0.34}, {"nucleus": "¹⁷O", "count": 1, "place_Å": "1.19 2.79 -0.58", "from_the_nearest_atom_with_the_most_spin_Å": 2.53, "neighbours": "2 Zr at 2.13 to 2.25 Å and 2 Hf at 2.13 to 2.34 Å", "spin_on_each_atom": {"HSE06": 0.017, "DD-PBE0": 0.018, "r²SCAN": 0.019, "PBEsol": 0.021}, "spin_in_its_sphere_in_HSE06": {"s": 0.001, "p": 0.014}, "isotropic_a_MHz": {"HSE06": -3.82, "DD-PBE0": -3.6, "r²SCAN": -4.81, "PBEsol": -2.55}, "core's_part_of_a_in_HSE06_MHz": 2.29, "axial_b_MHz": {"HSE06": -3.22, "DD-PBE0": -3.24, "r²SCAN": -3.59, "PBEsol": -3.47}, "principal_values_in_HSE06_MHz": [-10.3, -0.64, -0.56], "axis_of_b_in_HSE06": "0.42 0.91 -0.02", "quadrupole_coupling_eQVzz/h_MHz": {"HSE06": -1.39, "DD-PBE0": -1.38, "r²SCAN": -1.36, "PBEsol": -1.29}, "η_in_HSE06": 0.34}, {"nucleus": "¹⁷O", "count": 1, "place_Å": "3.34 0.69 -2.65", "from_the_nearest_atom_with_the_most_spin_Å": 3.25, "neighbours": "2 Zr at 2.02 to 2.20 Å and 1 Hf at 2.13 Å", "spin_on_each_atom": {"HSE06": 0.007, "DD-PBE0": 0.008, "r²SCAN": 0.01, "PBEsol": 0.013}, "spin_in_its_sphere_in_HSE06": {"p": 0.007}, "isotropic_a_MHz": {"HSE06": -2.86, "DD-PBE0": -2.88, "r²SCAN": -3.44, "PBEsol": -3.0}, "core's_part_of_a_in_HSE06_MHz": 1.08, "axial_b_MHz": {"HSE06": -1.57, "DD-PBE0": -1.66, "r²SCAN": -1.88, "PBEsol": -2.3}, "principal_values_in_HSE06_MHz": [-6.01, -1.31, -1.28], "axis_of_b_in_HSE06": "0.88 -0.02 -0.48", "quadrupole_coupling_eQVzz/h_MHz": {"HSE06": 1.58, "DD-PBE0": 1.53, "r²SCAN": 1.42, "PBEsol": 1.31}, "η_in_HSE06": 0.37}], "agreement_between_methods": {"about": "Each is against HSE06. The overlap is 1 − Σ|s − s′|/Σ(|s| + |s′|) over all atoms, and is 1 where their spins are the same. The counts and the mean are over the shells above that have a principal value of 5 MHz or more in HSE06, and the mean is of the changes' sizes, in the principal value whose axis lies nearest to that of HSE06's largest. DD-PBE0 has nearly HSE06's share of exact exchange in this host, so their agreement is little test.", "DD-PBE0": {"overlap_of_the_atoms'_spins": 0.99, "shells_with_the_same_sign_of_a": "8 of 8", "same_strongest_shell": true, "mean_change_in_the_largest_principal_value_percent": 2}, "r²SCAN": {"overlap_of_the_atoms'_spins": 0.98, "shells_with_the_same_sign_of_a": "8 of 8", "same_strongest_shell": false, "mean_change_in_the_largest_principal_value_percent": 11}, "PBEsol": {"overlap_of_the_atoms'_spins": 0.93, "shells_with_the_same_sign_of_a": "8 of 8", "same_strongest_shell": true, "mean_change_in_the_largest_principal_value_percent": 15}}, "host_crystal": {"space_group": "Pc", "primitive_cell_Å": ["0.0000 5.0511 0.0000", "-0.0077 0.0000 5.0781", "5.2654 0.0000 -0.0080"], "supercell_matrix": [[-2, 1, -1], [1, -2, -1], [-1, -2, 1]], "nearest_image_Å": 12.5}, "run_times": ["a rough start in PBEsol or PBEsol+U, an HSE06 relaxation, and the couplings in HSE06 and then in the three other methods, in VASP (144 atoms): 13,066 s on 16 vCPUs (AMD EPYC)."]}